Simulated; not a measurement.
{"property": "capture of carriers at a defect's level", "host": "monoclinic ZrO₂", "formula": "ZrO2", "space_group": "P2_1/c", "defect": "Co on a site of Zr", "symbol": "Co_Zr", "level": "(+2/+1)", "series": ["Capture at the levels of Co_Zr in monoclinic ZrO₂", "Capture at the (+2/+1) level of Co_Zr in monoclinic ZrO₂, alone and with a neighbouring defect", "Capture at the (+2/+1) level of defects on a site of Zr in monoclinic ZrO₂", "Capture at the (+2/+1) level of Co on a cation's site, in several hosts"], "method": "Every value is calculated by DFT, and not measured, in our plane-wave PAW DFT code. Each is under its method's name: the screened hybrid HSE06; DD-r²SCAN, which is r²SCAN with a share of 1/ε∞ = 0.206 of unscreened exact exchange; the middle-range hybrid HISS; or plain r²SCAN, whose gap is too narrow. The cell has 144 sites, on r²SCAN's lattice, with one mean-value k-point and smooth cutoffs centred on 510 eV (HSE06 and HISS) and 540 eV (DD-r²SCAN and r²SCAN). Each charge's start came from a search of many sites, shapes and spins in r²SCAN and HSE06. HSE06 relaxed those starts. To find two states that a downhill path joins, one charge's structure is then given the other charge and relaxed. Each method relaxed both states at those spins, and followed each along the line through the minima, with closed shells kept unpolarised. Lower electronic states were searched for at both minima's structures, and not at the other points. The points take a looser SCF tolerance than the default, which moved a test's energy by under 0.2 meV. Where the carrier leaves its orbital on the defect, the difference of the two curves is extended as a straight line. Levels have Kumagai and Oba's correction (Phys. Rev. B 89, 195205), and count from that method's own band edges. The ions beyond the cell are added, as a second vibration that a point charge displaces, to the relaxation energies, Huang–Rhys factors, light, barriers and cross-sections. Cross-sections follow Alkauskas, Yan and Van de Walle (Phys. Rev. B 90, 075202), on each method's anharmonic curves. All take HSE06's electron–phonon coupling with the bands within 26 meV of the edge, uncorrected for the cell's charge, and a point charge's Sommerfeld factor at HSE06's harmonic mean mass. That analysis is by our own code. There is no spin–orbit coupling, dispersion term, vibrational entropy or narrowing of the gap by vibrations.", "lab_check": {"result": "This kind missed most of the marks that were set before it was compared with measurements. Only its levels passed. The figures are HSE06's, mostly for Si, Ge and GaN, and no gate oxide or silicon nitride was checked.", "levels": "Passed in HSE06 and DD-r²SCAN, and missed in the other two. 55 of 57 were found, and missed by 0.13 eV on average (10% of the gap), and by up to 0.67. DD-r²SCAN's missed by 0.13, HISS's by 0.18 and r²SCAN's by 0.28. Differences within a host missed by 0.14 eV, which is 90% of their mean size, though those over 0.2 eV had the right sign in 93% of pairs. The only three in oxides (Ga₂O₃ and ZnO) were all about 0.4 eV too shallow (34 to 71% of their depth). HSE06's gaps of GaN and AlN are 8% too narrow, and the other hybrids' 5 to 16% too wide. Oxides' gaps may be further off.", "relaxation_energies": "Missed. 20 were too large by 0.17 eV on average (53% of the measured mean), as an offset and not a factor, and the other hybrids' were larger still. In GaN about 0.07 eV of that comes from how the measured ones are defined. Changes within a host were good to 28%, and those over 0.1 eV had the right sign in 96% of pairs. Ten phonon energies were 37% too low, largely as they leave out the ions beyond the cell.", "light": "Missed. All 16 energies were too low, by 0.45 eV on average (17%; DD-r²SCAN's missed by 12% and HISS's by 11%) and by up to 1.3 in ZnO, though changes over 0.2 eV within a host all had the right sign. Ten widths in GaN were within 11% on average, but their order was unreliable.", "cross_sections": "Missed badly. 30 of 44 got a value. The 16 that release under three times their relaxation energy were off by a median factor of 10, and by up to 10⁵. The other 14 were off by a median factor of about 6,000, and by up to 10¹⁰ or more, nearly all too low, as were all 7 at attractive centres.", "barriers": "Missed. The cross-sections' own had a value for only 11, which missed by 0.02 eV on average, or as much as their size. Of the 16 classical barriers on the curves, 8 were under 0.1 eV, and the rest were 0.12 to 2.3 eV. So a high barrier or a small cross-section here doesn't show that the real capture is slow."}, "known_error": "A random sample, of 69 levels of 25 defects, was repeated in HSE06 in a cell about twice as large, at one k-point. In gaps over 2 eV the levels moved by 0.3% of the gap on average, the relaxation energies by 1.5% of their mean and the barriers by 5% of theirs. In narrower gaps those were 1.3%, 7% and 27%, the last mostly in a few cases. Cross-sections typically moved under twofold, but at worst by over 10⁵ (in Ge). By the later, fuller set of those repeats, about one in nine distances between the minima, and one in seven Huang–Rhys factors, moved by 10% or more. Searching 26 crossings in all coordinates changed their barriers by about 20% of their mean, and lowered 5 by over 0.1 eV. In a small cell, VASP's HSE06 repeated 172 sums of the two relaxation energies to 0.3% of their mean in the wider gaps, and to 0.5% in the narrower. In one more it ended in another electronic state, and was 55% higher. A barrier that rests on an extended curve is rough. Searching 47 defects again, with three times the random moves, found a state that was over 0.1 eV lower at 5 of their 154 stable charges (3%), all in oxides.", "definitions": "Q is the mass-weighted distance along the straight line from the higher charge's minimum (x = 0) to the lower's (x = 1). A charge's relaxation energy is its energy at the other's structure above its own minimum. Its phonon energy is from the cell's curvature along Q about that minimum, and its Huang–Rhys factor counts the phonons in its relaxation. A barrier on the curves is the least classical energy at which the two states meet, with the carrier at its band's edge. Tunnelling or a crossing off the line can make a real activation energy far lower, and a repulsive centre's field adds to it. Marcus's is (released − λ)²/4λ, for the mean relaxation energy λ, where the two are within twofold. A capture is inverted if it releases more than the final charge's relaxation energy. Light's energies are vertical ones, between the level and that band's edge. They're given where they lie in the gap and both charges keep the carrier on the defect, and don't show that it glows. A width is at half height, for a Gaussian. It takes one vibration along the line for all those in the cell, and so is narrower than they would give wherever soft and stiff ones both take part. A cross-section is for direct capture by many phonons alone, into one final structure, and is the coefficient over √(3kT/m), with the density-of-states mass. It leaves out capture through excited or hydrogen-like states, other vibrations, Auger capture and light, so a real one can be far larger. The carrier is taken to be in its band, though many oxides trap holes by themselves. A host's atom between the sites, with an empty site beside it, has sometimes just swung aside by about 1 Å, with its bonds whole. A small v is a vacancy.", "notes_with_values_in_HSE06_unless_they_name_another_method": ["In this host HSE06 traps a hole with no defect, about 0.18 eV from its band's edge. So a defect binds one only by as much as its level is deeper than that.", "Some of these results are doubtful; see the notes after them."], "band_gap_eV": {"HSE06": 5.29, "DD-r²SCAN": 6.01, "HISS": 6.14, "r²SCAN": 4.15}, "level_above_valence_band_eV": {"HSE06": 0.43, "DD-r²SCAN": 0.83, "HISS": 0.66, "r²SCAN": -0.15}, "distance_between_the_minima_u½Å": {"HSE06": 2.39, "DD-r²SCAN": 2.44, "HISS": 3.8, "r²SCAN": 2.02}, "longest_move_of_an_atom_Å": {"HSE06": 0.13, "DD-r²SCAN": 0.13, "HISS": 0.32, "r²SCAN": 0.15}, "part_of_each_relaxation_energy_from_ions_beyond_the_cell_eV": 0.27, "states": [{"charge": 2, "net_spin_μB": 5, "structure_in_HSE06": "One Co lies 0.39 Å from a 7-fold site of Zr, with 6 O at 1.72 to 2.18 Å.", "relaxation_is_a_rough_one_from_an_extended_curve_in": "HSE06, DD-r²SCAN and r²SCAN", "relaxation_energy_eV": {"HSE06": 1.02, "DD-r²SCAN": 1.14, "HISS": 1.11, "r²SCAN": 0.68}, "phonon_energy_meV": {"HSE06": 34, "DD-r²SCAN": 35, "HISS": 35, "r²SCAN": 30}, "Huang_Rhys_factor": {"HSE06": 25.0, "DD-r²SCAN": 28.0, "HISS": 27.0, "r²SCAN": 17.0}}, {"charge": 1, "net_spin_μB": 4, "structure_in_HSE06": "One Co lies 0.39 Å from a 7-fold site of Zr, with 6 O at 1.73 to 2.19 Å.", "relaxation_energy_eV": {"HSE06": 1.19, "DD-r²SCAN": 1.26, "HISS": 1.61, "r²SCAN": 0.82}, "phonon_energy_meV": {"HSE06": 38, "DD-r²SCAN": 39, "HISS": 34, "r²SCAN": 37}, "Huang_Rhys_factor": {"HSE06": 27.0, "DD-r²SCAN": 29.0, "HISS": 42.0, "r²SCAN": 18.0}}], "electron_capture": {"reaction": "Co_Zr(+2) + e⁻ → Co_Zr(+1)", "centre": "attractive", "energy_released_eV": {"HSE06": 4.86, "DD-r²SCAN": 5.18, "HISS": 5.47, "r²SCAN": 4.3}, "barrier_rests_on_an_extended_curve_in": "HSE06, DD-r²SCAN, HISS and r²SCAN", "barrier_on_the_curves_eV": {"HSE06": "over 2.5", "DD-r²SCAN": "over 2.5", "HISS": "over 2.5", "r²SCAN": "over 2.5"}, "Marcus's_barrier_eV": {"HSE06": "over 2.5", "DD-r²SCAN": "over 2.5", "HISS": "over 2.5", "r²SCAN": "over 2.5"}, "emitted_light_eV": {"HSE06": 3.68, "DD-r²SCAN": 3.92, "HISS": 3.86, "r²SCAN": 3.48}, "its_width_at_0_K_eV": {"HSE06": 0.55, "DD-r²SCAN": 0.57, "HISS": 0.5, "r²SCAN": 0.45}, "doubts_on_the_cross_section": "In HSE06 the capture releases over three times its relaxation energy, where one vibration gives far too little, and other routes usually take over. An attractive centre often captures much faster through its hydrogen-like states.", "direct_multiphonon_cross_section_at_300_K_cm²": {"HSE06": "under 1e-24", "DD-r²SCAN": "under 1e-24", "r²SCAN": "under 1e-24"}, "in_HSE06": {"coupling_eV_per_u½Å": 0.0069, "coupling_taken_at": "Co_Zr(+2)", "Sommerfeld_factor_at_300_K": 19.0}}, "hole_capture": {"reaction": "Co_Zr(+1) + h⁺ → Co_Zr(+2)", "centre": "repulsive", "energy_released_eV": {"HSE06": 0.43, "DD-r²SCAN": 0.83, "HISS": 0.66, "r²SCAN": -0.15}, "barrier_rests_on_an_extended_curve_in": "DD-r²SCAN and r²SCAN", "barrier_on_the_curves_eV": {"DD-r²SCAN": 0.02, "HISS": 0.06}, "Marcus's_barrier_eV": {"HSE06": 0.1, "DD-r²SCAN": 0.03, "HISS": 0.09, "r²SCAN": 0.27}, "absorbed_light_that_frees_the_carrier_eV": {"HSE06": 1.61, "DD-r²SCAN": 2.09, "HISS": 2.28, "r²SCAN": 0.67}, "direct_multiphonon_cross_section_at_300_K_cm²": {"HSE06": 9e-19, "DD-r²SCAN": 1.5e-17, "r²SCAN": 4.8e-22}, "its_range_among_the_hybrids_in_decades": 1.2, "in_HSE06": {"coupling_eV_per_u½Å": 0.022, "coupling_taken_at": "Co_Zr(+2)", "Sommerfeld_factor_at_300_K": 0.0033, "coefficient_at_300_K_cm³_per_s": 5.8e-12, "cross_section_cm²": {"150 K": 5.4e-20, "450 K": 3.8e-18}, "its_activation_energy_near_300_K_eV": 0.1}}, "agreement_between_methods": {"the_level_lies": {"in the gap's lower half": "HSE06, DD-r²SCAN and HISS", "outside the gap": "r²SCAN"}, "the_lower_barrier_on_the_curves_is": {"the hole's": "HSE06, DD-r²SCAN, HISS and r²SCAN"}, "the_electron's_capture_is": {"inverted": "HSE06, DD-r²SCAN, HISS and r²SCAN"}, "the_hole's_capture_is": {"not inverted": "HSE06, DD-r²SCAN, HISS and r²SCAN"}, "range_of_λ_among_the_hybrids_as_percent_of_its_mean": 21}, "atoms_in_HSE06": {"orbital_that_takes_the_carrier": "By Löwdin's projections at x = 0.5 and one k-point, which can make like atoms differ, it has 62% on O7 (mostly p), 8% on O4 (mostly p) and 7% on O8 (mostly p), and 3% on the half of the atoms that is furthest from the defect.", "bonds_and_near_distances_that_change_most_Å_from_+2_to_+1": ["Zr3–O7 2.218 → 2.054", "O4–Zr4 2.673 → 2.516", "Zr1–O7 2.235 → 2.128", "Zr2–O7 2.152 → 2.071", "Zr1–O9 2.034 → 2.115", "Zr2–O10 2.124 → 2.200"], "columns": "atom | place at x = 0, in Å from the defect's middle | move to x = 1, in Å | moments at x = 0 and 1, in μB | Bader charges likewise", "nearest_atoms": ["Co1 | 0.00 0.00 0.00 | 0.01 0.02 -0.01 | 2.53 2.59 | 1.82 1.82", "O1 | 1.50 0.86 -0.04 | 0.01 0.02 0.01 | 0.32 0.31 | -1.04 -1.05", "O2 | 0.71 -0.82 1.55 | 0.01 0.00 -0.01 | -0.10 -0.11 | -1.16 -1.15", "O3 | -1.43 -1.18 0.47 | 0.00 0.03 0.05 | 0.06 0.03 | -1.25 -1.26", "O4 | -0.78 0.96 -1.56 | 0.04 0.13 0.00 | 0.09 -0.01 | -1.23 -1.27", "O5 | -1.17 1.42 0.97 | 0.00 0.00 0.01 | 0.10 0.10 | -1.33 -1.33", "O6 | 1.03 -1.61 -1.06 | 0.07 0.02 0.03 | 0.93 0.91 | -0.76 -0.77", "O7 | -1.34 -1.42 -2.19 | 0.07 -0.04 -0.01 | 0.74 0.01 | -0.85 -1.33", "Zr1 | -2.30 -2.82 -0.74 | 0.06 0.06 -0.07 | 0.01 0.01 | 2.73 2.75", "Zr2 | -1.87 0.28 -3.40 | 0.04 -0.10 0.07 | 0.00 0.00 | 2.73 2.73", "Zr3 | 0.42 -2.44 -3.06 | -0.07 0.05 0.02 | 0.01 0.01 | 2.73 2.72", "Zr4 | 0.44 2.87 -2.97 | -0.03 -0.03 0.02 | 0.00 0.00 | 2.72 2.72", "O8 | -3.01 -3.46 -2.64 | -0.07 -0.08 0.01 | 0.06 0.00 | -1.31 -1.33", "O9 | -3.49 -4.30 -0.01 | 0.01 0.03 0.00 | 0.00 0.00 | -1.33 -1.34", "O10 | -2.62 0.95 -5.28 | 0.01 -0.03 0.02 | 0.00 0.00 | -1.34 -1.34"]}, "curves_in_HSE06": {"columns": "x | Q in u½Å | the cell's energy in eV above its own minimum, of Co_Zr(+2) | of Co_Zr(+1). Brackets mark a point that the curve leaves out, as one charge's electrons are changing their state there or before it, and a dash one that wasn't obtained.", "points": ["-1.81 | -4.32 | 2.596 | –", "-1.32 | -3.16 | 1.397 | –", "-0.86 | -2.07 | 0.599 | –", "-0.42 | -1.01 | 0.142 | (1.446)", "0.00 | 0.00 | 0.000 | 0.918", "0.25 | 0.60 | 0.050 | 0.530", "0.50 | 1.20 | 0.196 | 0.241", "0.75 | 1.79 | 0.429 | 0.061", "1.00 | 2.39 | (0.596) | 0.000", "1.38 | 3.30 | (0.736) | 0.149", "1.76 | 4.20 | (1.179) | 0.613", "2.13 | 5.09 | (1.955) | 1.415", "2.51 | 5.99 | (3.131) | 2.619"]}, "host_crystal": {"primitive_cell_Å": ["5.1534 0.0000 -0.0098", "0.0000 5.2249 0.0000", "-0.8617 0.0000 5.2606"], "supercell_matrix": [[-1, -2, -1], [1, -2, 1], [-2, 1, 1]], "nearest_image_Å": 12.5, "means_over_directions_in_r²SCAN": {"optical_permittivity": 4.86, "static_permittivity": 20.1, "mean_longitudinal_optical_phonon_meV": 87}, "masses_of_one_band_and_valley_in_HSE06": {"electron": {"density_of_states": 3.1, "harmonic_mean": 1.4}, "hole": {"density_of_states": 3.3, "harmonic_mean": 2.6}}}, "notes_on_the_results": {"notes_with_values_in_HSE06_unless_they_name_another_method": ["The search for starts, in HSE06 or r²SCAN, met a state well under its own lowest Co_Zr(+2), at this charge or another, in which the host had rearranged further or another defect had formed. That state wasn't taken as a start.", "In the search for starts Co_Zr(+2) had another spin within 0.1 eV, so its spin is undecided.", "In r²SCAN the search's lowest Co_Zr(+2) had a net spin of 3 μB, but that method's values here are at HSE06's spin.", "The search for starts, in HSE06 or r²SCAN, met a state well under its own lowest Co_Zr(+1), at this charge or another, in which the host had rearranged further or another defect had formed. That state wasn't taken as a start.", "In the search for starts Co_Zr(+1) had another spin within 0.1 eV, so its spin is undecided.", "In r²SCAN the search's lowest Co_Zr(+1) had a net spin of 2 μB, but that method's values here are at HSE06's spin.", "In DD-r²SCAN Co_Zr(+1) changes its electronic state on the way to the conduction band, probably as its remaining hole hops to the carrier's atom. Its curve is extended from before that change.", "In HISS an atom ended over 0.25 Å from its start, so the values are for another structure than HSE06's.", "In r²SCAN the level lies outside the gap, so one of the two charges would give up its carrier to a band.", "With no defect, this host traps two holes in HSE06 as an O–O bond, and this level is little deeper than that, if at all. "]}, "run_times": ["HSE06 relaxation and search for lower electronic states in our DFT code, 3 runs (144 atoms): 60 to 99 s each on one H200.", "HSE06 in our DFT code: both charges' relaxations, the points of both curves, and the searches for lower electronic states (144 atoms): 358 s on one H200.", "HSE06 relaxation of the perfect supercell, and band edges in the primitive cell, in our DFT code (144 atoms): 16 s on one H200.", "HSE06 electron–phonon couplings with the band edges in our DFT code (144 atoms): 105 s on one H200.", "DD-r²SCAN in our DFT code: both charges' relaxations, the points of both curves, and the searches for lower electronic states (144 atoms): 482 s on one H200.", "DD-r²SCAN relaxation of the perfect supercell, and band edges in the primitive cell, in our DFT code (144 atoms): 24 s on one H200.", "HISS in our DFT code: both charges' relaxations, the points of both curves, and the searches for lower electronic states (144 atoms): 491 s on one H200.", "HISS relaxation of the perfect supercell, and band edges in the primitive cell, in our DFT code (144 atoms): 33 s on one H200.", "r²SCAN in our DFT code: both charges' relaxations, the points of both curves, and the searches for lower electronic states (144 atoms): 1,773 s on 32 vCPUs (Intel Xeon).", "r²SCAN relaxation of the perfect supercell, and band edges in the primitive cell, in our DFT code (144 atoms): 12 s on 32 vCPUs (AMD EPYC)."]}